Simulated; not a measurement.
{"formula": "CrPt3", "space_group": "Pm-3m", "property": "relaxed structure and ground state", "method": {"name": "r²SCAN", "program": "dft", "spin_orbit_shift_from": {"band gap": "r²SCAN+SOC", "formation energy": "r²SCAN+SOC"}, "in_general": "The crystal is relaxed with density functional theory in a plane-wave PAW code, using r²SCAN, a meta-GGA functional, with spin. DFT starts from a learned potential's guess (PET-MAD or PET-OMat) where that lies near the starting structure, and from the starting structure too where the guess goes far. A few collinear magnetic orders are tried wherever a moment survives, and the relaxation keeps the starting symmetry unless such an order lowers it. All this is at 0 K, for perfectly ordered crystals, without zero-point energy, spin–orbit coupling, a Hubbard U or long-range dispersion forces.", "caveats": ["In our tests r²SCAN made most magnetic metals' net moments too large, a few by over half. A weak moment can be several times too large, and even a large one may not be real.", "r²SCAN puts the magnetic metals Cr, Fe and Co too low in energy beside many of their compounds, so one that has been made can seem unstable, most of all where that element is among its competing phases. In our tests, the formation energies of CoSb, Co₂P, Zr₂Co, HfCo₂, FeGe, FeSi and Cr₃Si lay about 0.1 to 0.2 eV per atom above measured ones, but those of Pt's alloys with Cr or Fe (CrPt₃, FePt, FePt₃ and Fe₃Pt) lay about as far below."]}, "notes": ["r²SCAN puts the magnetic metals Cr, Fe and Co too low in energy beside many of their compounds, so one that has been made can seem unstable, most of all where that element is among its competing phases. In our tests, the formation energies of CoSb, Co₂P, Zr₂Co, HfCo₂, FeGe, FeSi and Cr₃Si lay about 0.1 to 0.2 eV per atom above measured ones, but those of Pt's alloys with Cr or Fe (CrPt₃, FePt, FePt₃ and Fe₃Pt) lay about as far below.", "In our tests r²SCAN made most magnetic metals' net moments too large, a few by over half. A weak moment can be several times too large, and even a large one may not be real."], "caution": "Some of these results are doubtful; see the notes after them.", "structure": {"cell": {"a": 3.9}, "sites": [["Cr", "1a", 0, 0, 0], ["Pt", "3c", 0, 0.5, 0.5]], "relaxed_in": "r²SCAN", "starting_structure": "a measured one from the Crystallography Open Database", "before_relaxation": {"space_group": "Pm-3m", "cell": {"a": 3.873}, "sites": [["Cr", "1a", 0, 0, 0], ["Pt", "3c", 0, 0.5, 0.5]]}}, "values": {"volume_Å3_per_atom": 14.82, "density_g_per_cm3": 17.85, "formation_energy_eV_per_atom": -0.335, "cohesive_energy_eV_per_atom": 5.47, "band_gap_eV": 0.0, "formation_energy_with_spin_orbit_eV_per_atom": -0.32, "band_gap_with_spin_orbit_eV": 0.0, "magnetic_order": "antiferromagnetic", "net_spin_moment_μB_per_formula_unit": 0.0, "largest_atomic_spin_moment_μB": 3.14}, "measured": ["Measured at an unlisted temperature: a = 3.873 Å (Bronger and Klemm, Zeitschrift für anorganische und allgemeine Chemie 319, 58, 1962; COD 1524103). The relaxed volume is 2.1% larger."], "notes_on_the_results": {"notes": ["Relaxed CrPt₃: space group Pm-3m, 4 atoms in the primitive cell, 14.82 Å³ per atom, 17.85 g/cm³", "Neighbours: Cr has 12 Pt at 2.76 Å [cuboctahedron]. Pt has 4 Cr at 2.76 Å and 8 Pt at 2.76 Å [cuboctahedron]. The shortest Cr–Cr distance is 3.90 Å.", "Formation energy: −0.335 eV per atom, from antiferromagnetic bcc Cr (space group Im-3m) and fcc Pt (space group Fm-3m).", "Cohesive energy: 5.47 eV per atom, from free atoms. The elements' own are Cr 3.49, Pt 5.68. The calculated values leave out spin–orbit coupling, which lowers the cohesive energy of this crystal by 0.42 eV per atom, to 5.05. That estimate combines the change in its formation energy with those in the elements' own cohesive energies.", "Magnetism: undecided, since the lowest states are too close to rank with confidence. One has a net moment of 2.9 μB per formula unit, and the results here are for another, which is antiferromagnetic, with no net moment. Spins are opposed in 1/6 of the Cr–Cr pairs at 3.90 Å and in 1/3 at 5.51 Å. The spins form (100) layers 3.9 Å apart, two up and two down. The moments within atomic spheres, whose radii are about 0.4 of each atom's shortest bond and so grow with it, are Cr ±3.14; Pt ±0.05 and 0.00 μB.", "This is the lowest state found from five collinear starts. On the structure relaxed from parallel spins, rougher runs with fewer k-points give the states these energies in meV per Cr, by the share of Cr–Cr pairs that are opposed: all at 3.90 Å, −1.3; parallel, 0; this order (1/6 at 3.90 Å), +1.1; 1/3 at 3.90 Å, +102. With each relaxed and with the full k-points, this state lies 3.1 meV per Cr below parallel spins. The order that is lowest in the list ends 10.0 meV per Cr above this one. The list leaves out further states, from +119 up.", "By our own fit to the orders' energies, the couplings compete. So a non-collinear order, which this search leaves out, is likely to be lower.", "This order strains the crystal by up to 0.5% and shifts atoms by up to 0.04 Å, which is averaged out in the structure above.", "Band gap (r²SCAN): none, so it is a metal. The density of states at the Fermi level, averaged over about 0.1 eV, is 1.25 per eV per atom.", "In r²SCAN it is a metal with spin–orbit coupling and without it. The coupling lowers the density of states at the Fermi level by 0.04 per eV per atom, to 1.21.", "Spin moments in μB with the coupling (and without it, on the same k-mesh), given without their signs, and started from the ground state's own along c: Cr 3.14 (3.14). Orbital moments aren't counted.", "In r²SCAN the coupling raises the formation energy by 0.015 eV per atom, to −0.320."]}, "run_times": {"this_calculation": ["r²SCAN single point, 9 runs (spin-polarised): from 5 s (4 atoms, 128 k-points) to 39 s (8 atoms, 432 k-points, light settings) on 4 vCPUs (Intel Xeon), summing to 3.0 min.", "r²SCAN single point, 3 runs (16 atoms, spin-polarised): from 14 s (256 k-points, light settings) to 27 s (864 k-points) on 16 vCPUs (AMD EPYC), summing to 56 s.", "r²SCAN relaxation, 2 runs (spin-polarised, 4 steps): 9 s (4 atoms, 686 k-points) and 9 s (8 atoms, 7×7×7 k-mesh) on 4 vCPUs (Intel Xeon).", "r²SCAN relaxation, 2 runs (spin-polarised): 6 s (4 atoms, 3,456 k-points, 4 steps) and 44 s (16 atoms, 196 k-points, 5 steps) on 16 vCPUs (AMD EPYC).", "r²SCAN relaxation (8 atoms, 7×7×7 k-mesh, spin-polarised, 5 steps): 36 s on 16 vCPUs (AMD EPYC).", "r²SCAN single point, 2 runs (8 atoms, 9×9×9 k-mesh, spin-polarised): 15 to 27 s each on 16 vCPUs.", "r²SCAN single point with band energies (16 atoms, 864 k-points, bands at 111 k-points, spin-polarised): 75 s on 16 vCPUs (Intel Xeon).", "r²SCAN single point with density of states (16 atoms, 98 k-points, 784-point k-mesh for the density of states, spin-polarised): 14 s on 16 vCPUs (AMD EPYC).", "r²SCAN+SOC single point with density of states (16 atoms, 98 k-points, 784-point k-mesh for the density of states): 4.4 min on 16 vCPUs (AMD EPYC).", "Together these used 2.6 vCPU-hours."]}}